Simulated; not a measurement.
{"subject": "SiGe with Pb on 6.25% of the Si sites (1.5×10²¹ cm⁻³)", "series": ["Dopants on 6.25% of the Si sites of SiGe (1.5×10²¹ cm⁻³)", "Pb on Si in SiGe"], "host": {"name": "SiGe", "space_group": "F-43m", "conventional_vectors_ang": {"a": [5.547, 0.0, 0.0], "b": [0.0, 5.547, 0.0], "c": [0.0, 0.0, 5.547]}, "about": "Its lattice was relaxed beforehand in our DFT code, with r²SCAN. It's an ordered model of an alloy whose real crystals are usually disordered.", "conduction_edge_at": "0.83 of the way from Γ to X", "valence_edge_at": "Γ"}, "cell": {"about": "One neutral dopant in a periodic cell with the undoped lattice, so the dopants form an ordered array, all of them substitutional, with no pairs, clusters or compensating defects. It doesn't show whether so much can be dissolved, or how much of it would be active in a real sample. In particular, one neutral dopant can't form a negative DX centre by taking another's electron.", "formula": "Ge16Si15Pb", "nearest_dopants_apart_ang": 9.6, "vectors_ang": [[-5.547, 5.547, 5.547], [5.547, -5.547, 5.547], [5.547, 5.547, -5.547]]}, "structure": {"method": "r²SCAN in VASP 6.6.1 (our patched build), on a k-mesh of 3×3×3, through Γ, with our own optimiser. PBEsol first relaxed 6 starts with no symmetry in a cell of 64 atoms: the dopant on its site, with its neighbours moved out or in, with a bond broken in either of two ways, and shaken. r²SCAN then relaxed the lowest few there, each with the symmetry that it nearly had, and the best once more with no symmetry and a bond stretched. The lowest, and up to three others that might be lower at this concentration, were then relaxed in this cell. A form with less symmetry is taken only if it's lower by about 0.03 eV. In r²SCAN, a dopant whose valence differs from the replaced atom's began with a moment, and unless one is given lost it, or was lower without it. A hybrid's own relaxation, which wasn't run, might trap a carrier that this leaves free.", "site": "Si site, beside 4 Ge", "point_group": "-43m", "keeps_the_site's_symmetry": true, "dopant's_move_ang": 0.0, "bonds_ang": ["Ge 2.617", "Ge 2.617", "Ge 2.617", "Ge 2.617"], "the_replaced_atom's_bonds_ang": ["Ge 2.402", "Ge 2.402", "Ge 2.402", "Ge 2.402"], "atoms_near_the_dopant_ang": ["Pb 0.000 0.000 0.000", "Ge -1.511 1.511 1.511", "Ge -1.511 -1.511 -1.511", "Ge 1.511 1.511 -1.511", "Ge 1.511 -1.511 1.511", "Si 0.004 -2.806 2.806", "Si 0.004 2.806 -2.806", "Si -2.806 0.004 2.806", "Si 2.806 2.806 -0.004", "Si 2.806 -0.004 2.806", "Si -2.806 2.806 0.004", "Si -0.004 2.806 2.806", "Si -0.004 -2.806 -2.806", "Si 2.806 0.004 -2.806", "Si 2.806 -2.806 0.004", "Si -2.806 -0.004 -2.806", "Si -2.806 -2.806 -0.004"]}, "lattice_strain": {"method": "r²SCAN in VASP 6.6.1 (our patched build): the doped cell's stress, less the undoped cell's and corrected for the plane waves' cutoff and the forces left on its atoms, over the host's stiffness. This is the strain that would free the cell, to first order, averaged over the dopant's orientations. It includes the free carriers' own effect. The bands below are at the undoped lattice, and the gap's further change is the undoped host's under this strain, in r²SCAN.", "known_error": "Against measured lattices, for 17 dopants in Si, Ge, diamond, GaAs, GaSb and two oxides, the median error in the strain over the dopants' density was 0.25 Å³, or 9%, with every sign right, which passed our check. In those oxides, Nb's in SrTiO₃ was 1% too large, and Sn's in In₂O₃ 37% too small. It has no layered host.", "mean_linear_strain_percent": 0.772, "linear_strain_over_the_dopants'_density_ang3": 5.27, "gap's_further_change_eV": 0.036}, "bands": {"method": "Each method is a self-consistent run in VASP 6.6.1 (our patched build) on the structure above, with a Gaussian smearing of 0.08 eV and no spin–orbit coupling. Our own script unfolds its orbitals by projecting them on the host's Bloch states. A doped cell's band edge is where most of the weight of the host's edge state has gone, so the dopant's own states may lie in the gap beyond it. Where the dopant splits degenerate states, an edge or valley is the mean of those that fold onto one k-point of the cell. Changes are from the same cell with no dopant, and an edge's own shift is against the mean potential at the cores of the host's atoms beyond the dopant's neighbours. A share on an atom is that of the weight within all the atoms' spheres. Carriers count as free where over half of their orbital (or 35%, if that gives a whole number of them) lies on the host's few states nearest the edge, or nearly all on its nearest dozen, and the edge itself holds some. Two filled orbitals that share one such state evenly count as one. The plane waves reach 330 eV, with the PAW files Ge_GW, Pb_d_GW and Si_GW. HSE06 takes Pb_d for the dopant.", "known_error": "For 11 isovalent dopants in tetrahedral hosts and In₂O₃, HSE06's change of gap, with the lattice free, always had the measured sign, and a median error of 0.02 eV, or 18% (15 to 34% in the meta-GGAs). It missed our check on the differences between one host's dopants. In our tests on F in ZnO and Al in Si, a cutoff of 620 eV with finer grids moved the meta-GGAs' change of gap, Fermi level and mass by at most 1%. For Al in 54 atoms of Si, a finer k-mesh moved HSE06's by 3%, 1% and under 1%. The array's shape matters. For 147 dopants in two shapes of cell, scaled to one concentration, r²SCAN's change of gap differed by a median of 0.012 eV (28% of it), and for one in ten by over 0.04 eV, or more than its own size.", "HSE06, a screened hybrid": {"k_mesh": "2×2×2, shifted off Γ", "spin": "It was run without spin.", "outcome": "It gives no free carriers.", "undoped_gap_eV": 1.091, "gap_change_eV": -0.114, "conduction_edge": {"shift_eV": -0.004, "weight_kept_percent": 96, "on_the_dopant_percent": 4.2}, "valence_edge": {"shift_eV": 0.11, "weight_kept_percent": 92, "on_the_dopant_percent": 6.8}, "gap_between_the_cell's_filled_and_empty_bands_at_the_k_points_run_eV": 0.977, "next_valleys": [{"band": "conduction", "at": "L", "from_the_edge_when_undoped_eV": 0.426, "change_eV": 0.006}], "conduction_band_at_the_level_that_one_electron_for_each_dopant_would_reach": {"slope_over_the_undoped_band's": 1.01, "at_each_pair_of_k_points": [0.98, 1.01, 1.02, 1.02], "with_only_the_seven_nearest_put_down_to_the_array": 1.0, "with_the_array's_own_slowing": 0.98, "weight_kept_percent": 94, "on_the_dopant_percent": 4.2, "mostly_in_its_shell": "s", "on_the_replaced_atom_when_undoped_percent": 3.0}}, "r²SCAN, a meta-GGA": {"k_mesh": "6×6×6, shifted off Γ", "spin": "It was run without spin.", "outcome": "It gives no free carriers.", "undoped_gap_eV": 0.774, "gap_change_eV": -0.101, "conduction_edge": {"shift_eV": 0.001, "weight_kept_percent": 96, "on_the_dopant_percent": 4.5}, "valence_edge": {"shift_eV": 0.102, "weight_kept_percent": 92, "on_the_dopant_percent": 6.6}, "gap_between_the_cell's_filled_and_empty_bands_at_the_k_points_run_eV": 0.673, "next_valleys": [{"band": "conduction", "at": "L", "from_the_edge_when_undoped_eV": 0.421, "change_eV": 0.0}], "conduction_band_at_the_level_that_one_electron_for_each_dopant_would_reach": {"slope_over_the_undoped_band's": 1.01, "at_each_pair_of_k_points": [0.98, 1.01, 1.02, 1.02], "with_only_the_seven_nearest_put_down_to_the_array": 1.0, "with_the_array's_own_slowing": 0.98, "weight_kept_percent": 94, "on_the_dopant_percent": 4.5, "mostly_in_its_shell": "s", "on_the_replaced_atom_when_undoped_percent": 3.0}}, "TASK, a meta-GGA made for band gaps": {"k_mesh": "6×6×6, shifted off Γ", "spin": "It was run without spin.", "outcome": "It gives no free carriers.", "undoped_gap_eV": 1.105, "gap_change_eV": -0.117, "conduction_edge": {"shift_eV": -0.005, "weight_kept_percent": 96, "on_the_dopant_percent": 4.6}, "valence_edge": {"shift_eV": 0.112, "weight_kept_percent": 93, "on_the_dopant_percent": 6.6}, "gap_between_the_cell's_filled_and_empty_bands_at_the_k_points_run_eV": 0.988, "next_valleys": [{"band": "conduction", "at": "L", "from_the_edge_when_undoped_eV": 0.541, "change_eV": -0.015}], "conduction_band_at_the_level_that_one_electron_for_each_dopant_would_reach": {"slope_over_the_undoped_band's": 1.01, "at_each_pair_of_k_points": [0.97, 1.01, 1.02, 1.02], "with_only_the_seven_nearest_put_down_to_the_array": 0.99, "with_the_array's_own_slowing": 0.97, "weight_kept_percent": 92, "on_the_dopant_percent": 5.0, "mostly_in_its_shell": "s", "on_the_replaced_atom_when_undoped_percent": 3.0}}, "LAK, a meta-GGA made for gaps and bonding": {"k_mesh": "6×6×6, shifted off Γ", "spin": "It was run without spin.", "outcome": "It gives no free carriers.", "undoped_gap_eV": 1.112, "gap_change_eV": -0.134, "conduction_edge": {"shift_eV": -0.001, "weight_kept_percent": 96, "on_the_dopant_percent": 4.5}, "valence_edge": {"shift_eV": 0.133, "weight_kept_percent": 91, "on_the_dopant_percent": 7.5}, "gap_between_the_cell's_filled_and_empty_bands_at_the_k_points_run_eV": 0.978, "next_valleys": [{"band": "conduction", "at": "L", "from_the_edge_when_undoped_eV": 0.45, "change_eV": -0.006}], "conduction_band_at_the_level_that_one_electron_for_each_dopant_would_reach": {"slope_over_the_undoped_band's": 1.01, "at_each_pair_of_k_points": [0.98, 1.01, 1.02, 1.02], "with_only_the_seven_nearest_put_down_to_the_array": 1.0, "with_the_array's_own_slowing": 0.97, "weight_kept_percent": 93, "on_the_dopant_percent": 4.6, "mostly_in_its_shell": "s", "on_the_replaced_atom_when_undoped_percent": 3.0}}, "agreement": "The methods agree on the number of free carriers. At the undoped lattice the gap narrows in HSE06, r²SCAN, TASK and LAK."}, "run_times": ["PBEsol relaxation of a doped cell in VASP, 6 runs (64 atoms): 194 to 347 s each on 8 vCPUs (AMD EPYC).", "r²SCAN relaxation of a doped cell in VASP (64 atoms): 271 s on 16 vCPUs (AMD EPYC).", "r²SCAN relaxation of a doped cell in VASP (64 atoms): 1,657 s on 32 vCPUs (AMD EPYC).", "r²SCAN relaxation of a doped cell in VASP (32 atoms): 198 s on 8 vCPUs (AMD EPYC).", "r²SCAN stress of the doped cell in VASP (32 atoms): 239 s on 8 vCPUs (AMD EPYC).", "r²SCAN stress of the undoped cell in VASP (32 atoms): 295 s on 8 vCPUs (AMD EPYC).", "r²SCAN bands of the doped cell in VASP (32 atoms): 462 s on 8 vCPUs (Intel Xeon).", "r²SCAN bands of the undoped cell in VASP (32 atoms): 483 s on 8 vCPUs (AMD EPYC).", "TASK bands of the doped cell in VASP (32 atoms): 435 s on 8 vCPUs (Intel Xeon).", "TASK bands of the undoped cell in VASP (32 atoms): 493 s on 8 vCPUs (AMD EPYC).", "LAK bands of the doped cell in VASP (32 atoms): 416 s on 8 vCPUs (Intel Xeon).", "LAK bands of the undoped cell in VASP (32 atoms): 402 s on 8 vCPUs (AMD EPYC).", "HSE06 bands of the doped cell in VASP (32 atoms): 576 s on 16 vCPUs (AMD EPYC).", "HSE06 bands of the undoped cell in VASP (32 atoms): 467 s on 16 vCPUs (Intel Xeon)."]}